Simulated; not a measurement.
{"formula": "C12H12CdO6", "space_group": "C2/c", "property": "band gap under pressure", "method": {"name": "r²SCAN+rVV10, from cells of slightly less and more volume with the shape and atoms relaxed, at 0 K", "program": "dft", "known_error": "In our tests of r²SCAN on nine mostly stiff crystals without moments, the gap's dE/d ln V was on average 1.0 eV from the measured one and its dE/dP 7 meV per GPa, though a soft crystal's error per GPa can be many times that."}, "notes": ["Its molecules, chains or layers are only weakly bound to one another, so the modulus, and any slope per GPa, is rough.", "The remaining notes are on the crystal's structure and ground state.", "The gap in r²SCAN+rVV10 is typically 20 to 30% too narrow, by our tests."], "values": {"gap_slope_with_pressure_meV_per_GPa": -82.1, "gap_slope_with_log_volume_eV": 1.29, "least_direct_gap_slope_with_log_volume_eV": 1.36, "hydrostatic_bulk_modulus_GPa": 15.7}, "structure": {"cell": {"a": 11.778, "b": 5.255, "c": 18.97, "beta": 95.99}, "sites": [["Cd", "4e", 0, 0.1488, 0.25], ["H", "8f", 0.0418, 0.1838, 0.4873], ["H", "8f", 0.0557, 0.1675, 0.9151], ["H", "8f", 0.0617, 0.2902, 0.6799], ["H", "8f", 0.125, 0.5143, 0.5681], ["H", "8f", 0.1811, 0.1446, 0.7029], ["H", "8f", 0.2153, 0.2114, 0.1409], ["C", "8f", 0.1302, 0.507, 0.8295], ["C", "8f", 0.1335, 0.2116, 0.4938], ["C", "8f", 0.1464, 0.1426, 0.9109], ["C", "8f", 0.1804, 0.3993, 0.5388], ["C", "8f", 0.1953, 0.3017, 0.8675], ["C", "8f", 0.2014, 0.0578, 0.4544], ["O", "8f", 0.0247, 0.5406, 0.8371], ["O", "8f", 0.0973, 0.1236, 0.6912], ["O", "8f", 0.1794, 0.348, 0.2887]], "relaxed_in": "r²SCAN+rVV10", "starting_structure": "a measured one from the Crystallography Open Database"}, "ground_state": {"method": "r²SCAN+rVV10", "program": "dft", "energy_above_hull_meV_per_atom": 148, "band_gap_eV": 2.46, "magnetic_order": "none"}, "notes_on_the_results": {"notes": ["With 2% less and more volume (steps of 0.02 in ln V), and the shape and atoms relaxed, the pressure changes by +0.34 and −0.29 GPa, which is a bulk modulus of 15.7 GPa. Each 1% of volume changes a by 0.10%, b by 0.30% and c by 0.60%, and the angles too.", "The r²SCAN+rVV10 gap changes by −27 meV when squeezed and by +24 meV when stretched, so dE/d ln V is 1.29 eV and dE/dP is −82.1 meV per GPa.", "The least direct gap changes by −27 meV when squeezed and by +27 meV when stretched, so its dE/d ln V is 1.36 eV and its dE/dP is −86.9 meV per GPa.", "The remaining notes are on the crystal's structure and ground state.", "Its volume ends 7% smaller than in the measured structure from which it began. The calculation leaves out thermal and zero-point expansion."]}, "run_times": {"this_property": ["r²SCAN+rVV10 relaxation in a fixed cell, 9 runs (62 atoms, 80 k-points): from 14 s (1 step) to 1.8 min (7 steps) on 16 vCPUs, summing to 9.3 min.", "r²SCAN+rVV10 single point with band energies, 3 runs (62 atoms): from 7 s (15 k-points, bands at 23 k-points) to 21 s (25 k-points, bands at 31 k-points) on 16 vCPUs, summing to 48 s.", "Together these used 2.7 vCPU-hours."]}}